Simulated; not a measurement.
{"formula": "CrFePt6", "space_group": "P4/mmm", "property": "magnetic ground state among collinear orders", "method": {"name": "r²SCAN", "program": "dft", "known_error": "On metals of V to Ni other than oxides and halides in our tests, it told rightly whether a magnet has a net moment or is an antiferromagnet in 82 of 96, made strong magnets' net moments 14% too large on average, and gave moments to 13 of 22 that have no magnetic order. Its competing phases and elements may have used any of our builds. Put on one zero, their energies agreed within 0.13 meV per atom in nine of ten, but about one magnetic run in fifty ended in another state."}, "notes": ["The moments are spins alone, and a site's is that within a sphere whose radius is about 0.4 of its atom's shortest bond.", "The values with spin–orbit coupling rest on a further run, with no atom moved and the spins started along c. All the others leave it out.", "Plain r²SCAN's moments in the antiferromagnetic metals that we tested were about right where the measured ones are large, but 1 to 2 μB too high where those are about 2 μB or less. Plain r²SCAN also gives moments, small or large, to many metals that have no magnetic order."], "caution": "Some of these results are doubtful; see the notes after them.", "values": {"magnetic_order": "antiferromagnetic", "kind_of_order_is_decided_in_this_method": true, "net_moment_μB_per_formula_unit": 0.0, "site_moments_μB": {"Cr": [3.28, -3.28], "Fe": [3.55, -3.55]}, "with_spin_orbit": {"sizes_of_spin_moments_μB": {"Cr": 3.27, "Fe": 3.52}}, "without_it_on_the_same_k_points": {"sizes_of_spin_moments_μB": {"Cr": 3.29, "Fe": 3.54}}, "list_of_orders": [{"order": "the ground state's order (spins opposed in all of the Cr–Cr pairs at 3.89 Å, all of the Fe–Fe pairs at 3.89 Å and none of the Cr–Fe pairs at 3.90 Å)", "energy_meV_per_magnetic_atom": -40}, {"order": "Cr opposed to Fe (spins opposed in none of the Cr–Cr pairs at 3.89 Å, none of the Fe–Fe pairs at 3.89 Å and all of the Cr–Fe pairs at 3.90 Å)", "energy_meV_per_magnetic_atom": -27}, {"order": "parallel spins", "energy_meV_per_magnetic_atom": 0}]}, "structure": {"cell": {"a": 3.9, "c": 7.76}, "sites": [["Cr", "1a", 0, 0, 0], ["Fe", "1b", 0, 0, 0.5], ["Pt", "1c", 0.5, 0.5, 0], ["Pt", "1d", 0.5, 0.5, 0.5], ["Pt", "4i", 0, 0.5, 0.2533]], "relaxed_in": "r²SCAN", "starting_structure": "a calculated one from the Alexandria database"}, "ground_state": {"method": "r²SCAN", "program": "dft", "energy_above_hull_meV_per_atom": 0}, "notes_on_the_results": {"notes": ["By their coarse meshes of k-points, the list's energies can be several meV off.", "Spins are parallel out to 3.88 Å, and opposed in all of the Cr–Cr pairs at 3.90 Å and in all of the Fe–Fe pairs at 3.90 Å. The spins form alternating (110) layers, 2.8 Å apart.", "This is the lowest state found from 12 collinear starts. The list's distances and energies, per Cr or Fe atom, are from rougher runs with fewer k-points, on the structure relaxed from parallel spins. With the two compared states relaxed and with the full k-points, this state lies 48 meV per Cr or Fe atom below parallel spins. The list leaves out further states, from +0.3 up."]}}